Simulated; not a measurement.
{"formula": "C4H18Cl6Hg3N2O2S2", "space_group": "P-1", "property": "refractive index and optical absorption", "method": {"name": "r²SCAN+rVV10 by independent particles, moved to HSE06's gap, without excitons, local fields, phonons or spin–orbit coupling", "program": "dft", "known_error": "In our tests on 54 crystals with direct gaps over 1.2 eV, it missed the refractive index measured below the gap by 3% on average, while Abbe numbers were about a quarter too high, and absorption near the edge was often only half the measured."}, "notes": ["Local fields would lower the index and the absorption most for light polarised perpendicular to its layers. In our tests on four layered semiconductors, that index less the one within the layers was 0.2 to 0.6 too high, so a large birefringence may be half the real one, and a small one many times too small or of the wrong sign. If p, d or f levels of Hg form a band edge, spin–orbit coupling mixes them, which can brighten a weak or forbidden transition, though not one that parity forbids, and can shrink the spread between polarisations.", "The remaining notes are on the crystal's structure and ground state.", "The gap in r²SCAN+rVV10 is typically 20 to 30% too narrow, by our tests."], "structure": {"cell": {"a": 6.81, "b": 8.608, "c": 8.865, "alpha": 110.48, "beta": 102.06, "gamma": 99.38}, "sites": [["N", "2i", 0.1586, 0.6995, 0.462], ["H", "2i", -0.009, 0.6675, 0.1094], ["H", "2i", 0.0222, 0.668, 0.4928], ["H", "2i", 0.1305, 0.9387, 0.4697], ["H", "2i", 0.1701, 0.3378, 0.7591], ["H", "2i", 0.1865, 0.5883, 0.3883], ["H", "2i", 0.2714, 0.3005, 0.3974], ["H", "2i", 0.2871, 0.8487, 0.3459], ["H", "2i", 0.2822, 0.7547, 0.5704], ["H", "2i", 0.3453, 0.4162, 0.5861], ["Hg", "1a", 0, 0, 0], ["Hg", "2i", 0.5024, 0.2509, 0.0009], ["C", "2i", 0.045, 0.2563, 0.7778], ["C", "2i", 0.1431, 0.8206, 0.3773], ["O", "2i", 0.2314, 0.3844, 0.4843], ["S", "2i", 0.1571, 0.0879, 0.811], ["Cl", "2i", 0.1348, 0.6812, 0.849], ["Cl", "2i", 0.4098, 0.1058, 0.2443], ["Cl", "2i", 0.4135, 0.5477, 0.1905]], "relaxed_in": "r²SCAN+rVV10", "starting_structure": "a measured one from the Crystallography Open Database"}, "values": {"refractive_index_at_long_wavelengths": 1.87, "electronic_permittivity": 3.5, "refractive_index_at_589_nm": 1.92, "refractive_index_at_589_nm_by_polarisation": {"at 47° from b": 1.85, "at 28° from c": 1.92, "nearly perpendicular to the bc plane": 1.98}, "birefringence_at_long_wavelengths": 0.118, "birefringence_at_589_nm": 0.133, "abbe_number": 27, "onset_of_direct_absorption_at_1_per_μm_eV": 4.33, "onset_above_band_gap_eV": 0.27, "onset_of_direct_absorption_at_10_per_μm_eV": 4.86, "direct_absorption_at_589_nm_per_μm": 0, "efficiency_of_an_ideal_solar_cell_0.5_μm_thick_by_direct_absorption_percent": 0.0}, "ground_state": {"method": "r²SCAN+rVV10", "program": "dft", "energy_above_hull_meV_per_atom": 63, "magnetic_order": "none"}, "notes_on_the_results": {"notes": ["Every transition is moved up by 0.86 eV, which makes the least direct gap 4.17 eV, as in HSE06. The band gap in HSE06 is 4.05 eV, and without phonons nothing is absorbed between the two.", "The transition across r²SCAN+rVV10's least direct gap, at Γ, is forbidden or nearly so: its Kane energy 2|p|²/m is under 0.01 eV. The first transition at that point whose mean Kane energy is 1 eV or more lies 0.67 eV higher.", "Some polarisation reaches 1 per μm at 4.28 eV, and at 4.75 eV all of them do, a spread of 0.47 eV. The first polarisation lies at 42° from b and the last at 12° from c, 88° apart.", "Up to 11 eV, the mean ε₂, smoothed, has peaks of 3.4 at 5.6 eV, 3.2 at 6.6 eV, 3.0 at 8.2 eV and 3.7 at 9.9 eV.", "The onsets share the error of HSE06's gap. In our tests on crystals other than halides to which it gave 4 to 6 eV, HSE06 missed 14 measured band gaps by 0.4 eV on average, nearly always too narrow, and 28 edges of absorption by as much, either way."]}, "run_times": {"this_property": ["HSE06 single point with band energies (37 atoms, 12 k-points, bands at 7 k-points): 65 s on 16 vCPUs (Intel Xeon).", "r²SCAN+rVV10 single point with independent-particle optics, 2 runs (37 atoms, 36 k-points): 38 s (1 k-point for the optics, 56 empty bands) and 2.9 min (103 empty bands) on 16 vCPUs (AMD EPYC).", "Together these used 73 vCPU-minutes."]}}